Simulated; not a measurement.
{"material": "amorphous Ba₀.₆Hf₀.₄O₁.₄ on GaN", "family": "amorphous insulators on GaN and silicon carbide", "design": {"channel": "GaN", "host": "Ba", "guest": "Hf", "share": 0.4, "nitrogen": 0}, "what": "one periodic stack of amorphous Ba₀.₆Hf₀.₄O₁.₄ and GaN(0001), with two interfaces", "formula": "Ba24Ga120Hf16H18N120O65", "method": "Quenched from the melt with the learned potential PET-MAD, and partly relaxed in r²SCAN with the channel's inner planes held. The barriers use this stack's line-up, HSE06 edges for the channel, and dielectric-dependent PBE0 edges for the vibrating glass. The channel is two mirrored halves, whose backs are capped with hydrogen and face each other across a gap.", "check_against_measurements": {"summary": "Barriers for holes were compared with 18 photoemission values from three groups, mostly of simple oxides on GaN. A change of insulator within one group's values was 0.63 eV off, against 1.03 eV for predicting no change, but among the metal oxides alone it was hardly better than predicting no change. Barriers for electrons failed the same check (1.6 eV off, no better than no change), and oxynitrides, the interface's own dipole and the other properties are unchecked.", "properties": {"barrier for holes": {"bar": "missed, with an error in a change of 0.63 eV, where 0.5 was allowed and predicting no change gives 1.03", "least_change_taken_as_resolved": "0.65 eV"}}, "failed": {"barrier for electrons": "an error in a change of 1.63 eV, against a bar of 0.50 and 1.60 for predicting no change"}}, "known_limit": "Against 12 measured cases on GaN and SiC, ten of this method's conduction edges were within about 0.8 eV, as often high as low. MgO's was about 3 eV too low, and that of an oxide of Al and Ti 1.5 eV too high. So a change in the barrier for electrons between insulators was no better than predicting none.", "caveats": ["By our own rule, a cell is partly crystallised if its cations' strongest Bragg peak is over half a perfect crystal's. Glassy ones have 0.15 to 0.4 of it, and some lie between.", "The hybrid's gaps of these glasses can miss those of real films by about 2 eV either way. Silica's is 9.9 eV against a measured 8.9 (Afanas'ev and Stesmans, 2000), and MgO's barriers on GaN are 2.3 eV for holes and 0.1 for electrons, against a measured 1.2 and 2.8 (Supardan and colleagues, 2019)."], "quench_ps": 13.8, "partly_crystallised": false, "strongest_bragg_peak_of_the_cations": 0.474, "barriers_ev": {"electrons": 1.776, "holes": 0.306}, "r2scan_gap_at_one_k_point_ev": 1.768, "largest_force_left_ev_angstrom": 0.077, "structure_from_learned_potential": {"lattice_angstrom": [[9.567, 5.524, 0.0], [-9.567, 5.524, 0.0], [0.0, 0.0, 50.036]], "sites_fractional": [["Ga", 0.9995, 0.5034, 0.5623], ["Ga", 0.1688, 0.8393, 0.5626], ["Ga", 0.0008, 0.0018, 0.5493], ["Ga", 0.1646, 0.3364, 0.5611], ["Ga", 0.3337, 0.6684, 0.5512], ["Ga", 0.3368, 0.1702, 0.5617], ["Ga", 0.5018, 0.504, 0.5623], ["Ga", 0.6703, 0.8359, 0.563], ["Ga", 0.5012, 0.0029, 0.5633], ["Ga", 0.6668, 0.3359, 0.5599], ["Ga", 0.8321, 0.6671, 0.5621], ["Ga", 0.8337, 0.1718, 0.5618], ["N", 0.167, 0.6717, 0.5477], ["N", 0.3355, 0.0027, 0.5489], ["N", 0.169, 0.1712, 0.5472], ["N", 0.3327, 0.4999, 0.5471], ["N", 0.5038, 0.8363, 0.5482], ["N", 0.4994, 0.3374, 0.5478], ["N", 0.6673, 0.6701, 0.5487], ["N", 0.8326, 0.003, 0.5473], ["N", 0.6656, 0.1666, 0.5481], ["N", 0.835, 0.5035, 0.5478], ["N", 0.001, 0.8334, 0.5472], ["N", 1.0, 0.3375, 0.5482], ["Ga", 0.1636, 0.6668, 0.5082], ["Ga", 0.334, 0.0004, 0.5098], ["Ga", 0.1708, 0.1706, 0.5078], ["Ga", 0.3339, 0.4976, 0.5079], ["Ga", 0.5035, 0.837, 0.5084], ["Ga", 0.5004, 0.3341, 0.5092], ["Ga", 0.6668, 0.6669, 0.5097], ["Ga", 0.8296, 0.0005, 0.5079], ["Ga", 0.6662, 0.1667, 0.5093], ["Ga", 0.8333, 0.5001, 0.5092], ["Ga", 0.9998, 0.8294, 0.5079], ["Ga", 0.9996, 0.334, 0.5094], ["N", 0.0, 0.5, 0.4961], ["N", 0.1667, 0.8333, 0.4961], ["N", 0.0, 0.0, 0.4961], ["N", 0.1667, 0.3333, 0.4961], ["N", 0.3333, 0.6667, 0.4961], ["N", 0.3333, 0.1667, 0.4961], ["N", 0.5, 0.5, 0.4961], ["N", 0.6667, 0.8333, 0.4961], ["N", 0.5, 0.0, 0.4961], ["N", 0.6667, 0.3333, 0.4961], ["N", 0.8333, 0.6667, 0.4961], ["N", 0.8333, 0.1667, 0.4961], ["Ga", 0.0, 0.5, 0.4569], ["Ga", 0.1667, 0.8333, 0.4569], ["Ga", 0.0, 0.0, 0.4569], ["Ga", 0.1667, 0.3333, 0.4569], ["Ga", 0.3333, 0.6667, 0.4569], ["Ga", 0.3333, 0.1667, 0.4569], ["Ga", 0.5, 0.5, 0.4569], ["Ga", 0.6667, 0.8333, 0.4569], ["Ga", 0.5, 0.0, 0.4569], ["Ga", 0.6667, 0.3333, 0.4569], ["Ga", 0.8333, 0.6667, 0.4569], ["Ga", 0.8333, 0.1667, 0.4569], ["N", 0.1667, 0.6667, 0.4441], ["N", 0.3333, 1.0, 0.4441], ["N", 0.1667, 0.1667, 0.4441], ["N", 0.3333, 0.5, 0.4441], ["N", 0.5, 0.8333, 0.4441], ["N", 0.5, 0.3333, 0.4441], ["N", 0.6667, 0.6667, 0.4441], ["N", 0.8333, 1.0, 0.4441], ["N", 0.6667, 0.1667, 0.4441], ["N", 0.8333, 0.5, 0.4441], ["N", 0.0, 0.8333, 0.4441], ["N", 1.0, 0.3333, 0.4441], ["Ga", 0.1667, 0.6667, 0.405], ["Ga", 0.3333, 1.0, 0.405], ["Ga", 0.1667, 0.1667, 0.405], ["Ga", 0.3333, 0.5, 0.405], ["Ga", 0.5, 0.8333, 0.405], ["Ga", 0.5, 0.3333, 0.405], ["Ga", 0.6667, 0.6667, 0.405], ["Ga", 0.8333, 1.0, 0.405], ["Ga", 0.6667, 0.1667, 0.405], ["Ga", 0.8333, 0.5, 0.405], ["Ga", 0.0, 0.8333, 0.405], ["Ga", 1.0, 0.3333, 0.405], ["N", 0.0, 0.5, 0.3922], ["N", 0.1667, 0.8333, 0.3922], ["N", 0.0, 0.0, 0.3922], ["N", 0.1667, 0.3333, 0.3922], ["N", 0.3333, 0.6667, 0.3922], ["N", 0.3333, 0.1667, 0.3922], ["N", 0.5, 0.5, 0.3922], ["N", 0.6667, 0.8333, 0.3922], ["N", 0.5, 0.0, 0.3922], ["N", 0.6667, 0.3333, 0.3922], ["N", 0.8333, 0.6667, 0.3922], ["N", 0.8333, 0.1667, 0.3922], ["Ga", 0.0, 0.5, 0.3531], ["Ga", 0.1667, 0.8333, 0.3531], ["Ga", 0.0, 0.0, 0.3531], ["Ga", 0.1667, 0.3333, 0.3531], ["Ga", 0.3333, 0.6667, 0.3531], ["Ga", 0.3333, 0.1667, 0.3531], ["Ga", 0.5, 0.5, 0.3531], ["Ga", 0.6667, 0.8333, 0.3531], ["Ga", 0.5, 0.0, 0.3531], ["Ga", 0.6667, 0.3333, 0.3531], ["Ga", 0.8333, 0.6667, 0.3531], ["Ga", 0.8333, 0.1667, 0.3531], ["N", 0.1667, 0.6667, 0.3403], ["N", 0.3333, 1.0, 0.3403], ["N", 0.1667, 0.1667, 0.3403], ["N", 0.3333, 0.5, 0.3403], ["N", 0.5, 0.8333, 0.3403], ["N", 0.5, 0.3333, 0.3403], ["N", 0.6667, 0.6667, 0.3403], ["N", 0.8333, 1.0, 0.3403], ["N", 0.6667, 0.1667, 0.3403], ["N", 0.8333, 0.5, 0.3403], ["N", 0.0, 0.8333, 0.3403], ["N", 1.0, 0.3333, 0.3403], ["H", 0.3333, 1.0, 0.3199], ["H", 0.1667, 0.1667, 0.3199], ["H", 0.3333, 0.5, 0.3199], ["H", 0.5, 0.8333, 0.3199], ["H", 0.6667, 0.6667, 0.3199], ["H", 0.6667, 0.1667, 0.3199], ["H", 0.8333, 0.5, 0.3199], ["H", 0.0, 0.8333, 0.3199], ["H", 1.0, 0.3333, 0.3199], ["Ga", 0.9979, 0.5032, 0.9977], ["Ga", 0.1636, 0.8336, 0.9995], ["Ga", 0.0012, 0.0001, 0.0001], ["Ga", 0.1839, 0.34, 0.0005], ["Ga", 0.3269, 0.6714, 0.0021], ["Ga", 0.3328, 0.1683, 0.0092], ["Ga", 0.4723, 0.4823, 0.9993], ["Ga", 0.6579, 0.829, 0.9999], ["Ga", 0.5041, 0.0067, 0.998], ["Ga", 0.6593, 0.3398, 0.9968], ["Ga", 0.8289, 0.6672, 0.997], ["Ga", 0.8352, 0.1732, 0.0002], ["N", 0.1593, 0.6678, 0.0135], ["N", 0.3339, 0.0003, 0.0127], ["N", 0.1632, 0.1655, 0.0143], ["N", 0.3309, 0.5105, 0.0156], ["N", 0.4987, 0.8385, 0.013], ["N", 0.4976, 0.3356, 0.0146], ["N", 0.6536, 0.6568, 0.0096], ["N", 0.8297, 0.9985, 0.0115], ["N", 0.6682, 0.1753, 0.0116], ["N", 0.8292, 0.5008, 0.0114], ["N", 0.995, 0.8331, 0.0126], ["N", 0.0087, 0.3379, 0.0107], ["Ga", 0.1649, 0.6659, 0.052], ["Ga", 0.3335, 0.997, 0.0525], ["Ga", 0.1638, 0.1664, 0.0534], ["Ga", 0.3337, 0.5016, 0.0532], ["Ga", 0.5001, 0.834, 0.0518], ["Ga", 0.5032, 0.3364, 0.0532], ["Ga", 0.6653, 0.665, 0.0506], ["Ga", 0.8326, 0.9997, 0.0514], ["Ga", 0.6665, 0.1683, 0.051], ["Ga", 0.8331, 0.5003, 0.0506], ["Ga", 0.999, 0.8325, 0.0515], ["Ga", 0.0017, 0.3353, 0.051], ["N", 0.0, 0.5, 0.0647], ["N", 0.1667, 0.8333, 0.0647], ["N", 0.0, 0.0, 0.0647], ["N", 0.1667, 0.3333, 0.0647], ["N", 0.3333, 0.6667, 0.0647], ["N", 0.3333, 0.1667, 0.0647], ["N", 0.5, 0.5, 0.0647], ["N", 0.6667, 0.8333, 0.0647], ["N", 0.5, 0.0, 0.0647], ["N", 0.6667, 0.3333, 0.0647], ["N", 0.8333, 0.6667, 0.0647], ["N", 0.8333, 0.1667, 0.0647], ["Ga", 0.0, 0.5, 0.1038], ["Ga", 0.1667, 0.8333, 0.1038], ["Ga", 0.0, 0.0, 0.1038], ["Ga", 0.1667, 0.3333, 0.1038], ["Ga", 0.3333, 0.6667, 0.1038], ["Ga", 0.3333, 0.1667, 0.1038], ["Ga", 0.5, 0.5, 0.1038], ["Ga", 0.6667, 0.8333, 0.1038], ["Ga", 0.5, 0.0, 0.1038], ["Ga", 0.6667, 0.3333, 0.1038], ["Ga", 0.8333, 0.6667, 0.1038], ["Ga", 0.8333, 0.1667, 0.1038], ["N", 0.1667, 0.6667, 0.1166], ["N", 0.3333, 1.0, 0.1166], ["N", 0.1667, 0.1667, 0.1166], ["N", 0.3333, 0.5, 0.1166], ["N", 0.5, 0.8333, 0.1166], ["N", 0.5, 0.3333, 0.1166], ["N", 0.6667, 0.6667, 0.1166], ["N", 0.8333, 1.0, 0.1166], ["N", 0.6667, 0.1667, 0.1166], ["N", 0.8333, 0.5, 0.1166], ["N", 0.0, 0.8333, 0.1166], ["N", 1.0, 0.3333, 0.1166], ["Ga", 0.1667, 0.6667, 0.1557], ["Ga", 0.3333, 1.0, 0.1557], ["Ga", 0.1667, 0.1667, 0.1557], ["Ga", 0.3333, 0.5, 0.1557], ["Ga", 0.5, 0.8333, 0.1557], ["Ga", 0.5, 0.3333, 0.1557], ["Ga", 0.6667, 0.6667, 0.1557], ["Ga", 0.8333, 1.0, 0.1557], ["Ga", 0.6667, 0.1667, 0.1557], ["Ga", 0.8333, 0.5, 0.1557], ["Ga", 0.0, 0.8333, 0.1557], ["Ga", 1.0, 0.3333, 0.1557], ["N", 0.0, 0.5, 0.1685], ["N", 0.1667, 0.8333, 0.1685], ["N", 0.0, 0.0, 0.1685], ["N", 0.1667, 0.3333, 0.1685], ["N", 0.3333, 0.6667, 0.1685], ["N", 0.3333, 0.1667, 0.1685], ["N", 0.5, 0.5, 0.1685], ["N", 0.6667, 0.8333, 0.1685], ["N", 0.5, 0.0, 0.1685], ["N", 0.6667, 0.3333, 0.1685], ["N", 0.8333, 0.6667, 0.1685], ["N", 0.8333, 0.1667, 0.1685], ["Ga", 0.0, 0.5, 0.2076], ["Ga", 0.1667, 0.8333, 0.2076], ["Ga", 0.0, 0.0, 0.2076], ["Ga", 0.1667, 0.3333, 0.2076], ["Ga", 0.3333, 0.6667, 0.2076], ["Ga", 0.3333, 0.1667, 0.2076], ["Ga", 0.5, 0.5, 0.2076], ["Ga", 0.6667, 0.8333, 0.2076], ["Ga", 0.5, 0.0, 0.2076], ["Ga", 0.6667, 0.3333, 0.2076], ["Ga", 0.8333, 0.6667, 0.2076], ["Ga", 0.8333, 0.1667, 0.2076], ["N", 0.1667, 0.6667, 0.2204], ["N", 0.3333, 1.0, 0.2204], ["N", 0.1667, 0.1667, 0.2204], ["N", 0.3333, 0.5, 0.2204], ["N", 0.5, 0.8333, 0.2204], ["N", 0.5, 0.3333, 0.2204], ["N", 0.6667, 0.6667, 0.2204], ["N", 0.8333, 1.0, 0.2204], ["N", 0.6667, 0.1667, 0.2204], ["N", 0.8333, 0.5, 0.2204], ["N", 0.0, 0.8333, 0.2204], ["N", 1.0, 0.3333, 0.2204], ["H", 0.3333, 1.0, 0.2408], ["H", 0.1667, 0.1667, 0.2408], ["H", 0.3333, 0.5, 0.2408], ["H", 0.5, 0.8333, 0.2408], ["H", 0.6667, 0.6667, 0.2408], ["H", 0.6667, 0.1667, 0.2408], ["H", 0.8333, 0.5, 0.2408], ["H", 0.0, 0.8333, 0.2408], ["H", 1.0, 0.3333, 0.2408], ["O", 0.1733, 0.337, 0.5974], ["O", 0.2623, 0.4292, 0.7676], ["O", 0.9615, 0.3835, 0.8946], ["Hf", 0.3313, 0.3363, 0.6195], ["O", 0.5622, 0.1367, 0.7249], ["O", 0.3053, 0.2928, 0.9048], ["Ba", 0.004, 0.3452, 0.7584], ["O", 0.1117, 0.1653, 0.8575], ["O", 0.7122, 0.5221, 0.8137], ["Ba", 0.9121, 0.2196, 0.8578], ["Hf", 0.67, 0.6098, 0.8483], ["Hf", 0.6725, 0.8657, 0.812], ["O", 0.8126, 0.8355, 0.8337], ["O", 0.1621, 0.8397, 0.9636], ["Ba", 0.659, 0.0392, 0.691], ["O", 0.9398, 0.5134, 0.7822], ["O", 0.5746, 0.9488, 0.8297], ["O", 0.8468, 0.1738, 0.963], ["O", 0.8717, 0.6354, 0.8575], ["Ba", 0.07, 0.0568, 0.684], ["O", 0.2211, 0.9459, 0.6867], ["O", 0.3372, 0.4855, 0.6471], ["O", 0.4481, 0.6571, 0.9204], ["O", 0.1799, 0.7525, 0.8636], ["O", 0.6109, 0.8324, 0.7732], ["Hf", 0.0073, 0.6865, 0.9413], ["Ba", 0.8656, 0.9334, 0.7511], ["O", 0.99, 0.5134, 0.9609], ["Ba", 0.4605, 0.7303, 0.8727], ["O", 0.0114, 0.8008, 0.7408], ["O", 0.5445, 0.8616, 0.6479], ["O", 0.1187, 0.1486, 0.7376], ["O", 0.0194, 0.5287, 0.598], ["O", 0.8406, 0.5024, 0.6449], ["Hf", 0.999, 0.6774, 0.6223], ["O", 0.3247, 0.0615, 0.8805], ["Ba", 0.3734, 0.6758, 0.7487], ["Hf", 0.8422, 0.0083, 0.9484], ["Ba", 0.3466, 0.6893, 0.6195], ["Ba", 0.0552, 0.0213, 0.8137], ["O", 0.0898, 0.8703, 0.9149], ["O", 0.8611, 0.5636, 0.911], ["O", 0.6612, 0.3374, 0.5958], ["O", 0.4287, 0.8932, 0.9096], ["O", 0.4905, 0.4191, 0.8566], ["O", 0.5073, 0.9991, 0.9619], ["Hf", 0.6754, 0.0127, 0.623], ["Hf", 0.0787, 0.7091, 0.7649], ["O", 0.4468, 0.3171, 0.755], ["O", 0.9723, 0.8164, 0.6459], ["Ba", 0.0032, 0.3435, 0.6326], ["O", 0.6522, 0.1701, 0.6457], ["O", 0.4956, 0.3547, 0.6456], ["O", 0.0477, 0.7694, 0.8045], ["Ba", 0.2779, 0.1284, 0.9416], ["Hf", 0.466, 0.8145, 0.9434], ["Ba", 0.4407, 0.3986, 0.8032], ["Hf", 0.314, 0.2297, 0.8673], ["O", 0.1531, 0.8378, 0.5986], ["O", 0.5018, 0.9785, 0.5992], ["O", 0.9647, 0.4665, 0.8427], ["Hf", 0.9883, 0.5651, 0.8812], ["O", 0.8438, 0.0531, 0.6475], ["Hf", 0.2927, 0.3275, 0.7375], ["O", 0.8445, 0.6891, 0.9605], ["Ba", 0.0523, 0.698, 0.6911], ["O", 0.8112, 0.1077, 0.7329], ["O", 0.32, 0.6707, 0.9657], ["O", 0.6074, 0.5687, 0.6875], ["O", 0.6129, 0.3489, 0.9621], ["O", 0.8376, 0.1631, 0.5978], ["Ba", 0.19, 0.4565, 0.9307], ["O", 0.3668, 0.2727, 0.7015], ["O", 0.838, 0.0341, 0.9111], ["O", 0.3174, 0.1569, 0.8263], ["Ba", 0.9252, 0.8945, 0.8827], ["O", 0.185, 0.187, 0.6439], ["Hf", 0.6622, 0.344, 0.6334], ["Ba", 0.7531, 0.2868, 0.9309], ["O", 0.8474, 0.6876, 0.5979], ["O", 0.1099, 0.5959, 0.737], ["Ba", 0.3263, 0.9304, 0.8243], ["Ba", 0.321, 0.0012, 0.639], ["Hf", 0.2476, 0.8676, 0.8962], ["O", 0.0199, 0.0348, 0.9632], ["O", 0.6899, 0.8632, 0.599], ["Ba", 0.3025, 0.0308, 0.7325], ["O", 0.2859, 0.8416, 0.7697], ["O", 0.8496, 0.0514, 0.7968], ["O", 0.3222, 0.4828, 0.7111], ["O", 0.6694, 0.6963, 0.8828], ["Ba", 0.9926, 0.004, 0.6125], ["Ba", 0.6107, 0.5528, 0.9273], ["Ba", 0.6849, 0.6905, 0.6381], ["O", 0.4798, 0.5111, 0.598], ["Ba", 0.6339, 0.3854, 0.7219], ["O", 0.5444, 0.6627, 0.8266], ["Ba", 0.638, 0.0818, 0.7686], ["Hf", 0.9097, 0.5777, 0.819], ["O", 0.1518, 0.6853, 0.6457], ["Hf", 0.4142, 0.4429, 0.6802], ["O", 0.6564, 0.8434, 0.9611], ["O", 0.3209, 0.369, 0.9727], ["O", 0.139, 0.6591, 0.9124], ["O", 0.3209, 0.1749, 0.5977]]}, "structure_after_r2scan": {"lattice_angstrom": [[9.567, 5.524, 0.0], [-9.567, 5.524, 0.0], [0.0, 0.0, 50.036]], "sites_fractional": [["Ga", 0.0001, 0.5009, 0.5626], ["Ga", 0.1694, 0.8374, 0.563], ["Ga", 0.0009, 0.0008, 0.5501], ["Ga", 0.1657, 0.3345, 0.5618], ["Ga", 0.3342, 0.6675, 0.5518], ["Ga", 0.3373, 0.1672, 0.562], ["Ga", 0.5026, 0.5014, 0.5625], ["Ga", 0.6715, 0.8333, 0.5628], ["Ga", 0.5027, 0.0007, 0.5637], ["Ga", 0.6677, 0.3337, 0.5602], ["Ga", 0.8328, 0.6642, 0.5625], ["Ga", 0.8343, 0.1698, 0.562], ["N", 0.167, 0.6703, 0.5479], ["N", 0.3364, 0.0002, 0.549], ["N", 0.1701, 0.1698, 0.5475], ["N", 0.3335, 0.4987, 0.5476], ["N", 0.505, 0.8345, 0.5482], ["N", 0.5, 0.3348, 0.548], ["N", 0.6683, 0.6674, 0.5487], ["N", 0.8327, 0.0013, 0.5472], ["N", 0.6664, 0.1647, 0.5482], ["N", 0.8358, 0.5013, 0.548], ["N", 0.0014, 0.8322, 0.5476], ["N", 0.0014, 0.3355, 0.5484], ["Ga", 0.1637, 0.6668, 0.5085], ["Ga", 0.3343, 0.0002, 0.51], ["Ga", 0.1708, 0.1704, 0.5081], ["Ga", 0.3339, 0.4975, 0.5083], ["Ga", 0.5035, 0.8368, 0.5087], ["Ga", 0.5005, 0.3338, 0.5094], ["Ga", 0.6669, 0.6665, 0.5098], ["Ga", 0.8299, 0.0004, 0.5081], ["Ga", 0.6663, 0.1665, 0.5096], ["Ga", 0.8334, 0.4999, 0.5094], ["Ga", 0.9998, 0.8293, 0.5083], ["Ga", 0.9998, 0.3338, 0.5097], ["N", 0.0, 0.5, 0.4961], ["N", 0.1667, 0.8333, 0.4961], ["N", 0.0, 0.0, 0.4961], ["N", 0.1667, 0.3333, 0.4961], ["N", 0.3333, 0.6667, 0.4961], ["N", 0.3333, 0.1667, 0.4961], ["N", 0.5, 0.5, 0.4961], ["N", 0.6667, 0.8333, 0.4961], ["N", 0.5, 0.0, 0.4961], ["N", 0.6667, 0.3333, 0.4961], ["N", 0.8333, 0.6667, 0.4961], ["N", 0.8333, 0.1667, 0.4961], ["Ga", 0.0, 0.5, 0.4569], ["Ga", 0.1667, 0.8333, 0.4569], ["Ga", 0.0, 0.0, 0.4569], ["Ga", 0.1667, 0.3333, 0.4569], ["Ga", 0.3333, 0.6667, 0.4569], ["Ga", 0.3333, 0.1667, 0.4569], ["Ga", 0.5, 0.5, 0.4569], ["Ga", 0.6667, 0.8333, 0.4569], ["Ga", 0.5, 0.0, 0.4569], ["Ga", 0.6667, 0.3333, 0.4569], ["Ga", 0.8333, 0.6667, 0.4569], ["Ga", 0.8333, 0.1667, 0.4569], ["N", 0.1667, 0.6667, 0.4441], ["N", 0.3333, 1.0, 0.4441], ["N", 0.1667, 0.1667, 0.4441], ["N", 0.3333, 0.5, 0.4441], ["N", 0.5, 0.8333, 0.4441], ["N", 0.5, 0.3333, 0.4441], ["N", 0.6667, 0.6667, 0.4441], ["N", 0.8333, 1.0, 0.4441], ["N", 0.6667, 0.1667, 0.4441], ["N", 0.8333, 0.5, 0.4441], ["N", 0.0, 0.8333, 0.4441], ["N", 1.0, 0.3333, 0.4441], ["Ga", 0.1667, 0.6667, 0.405], ["Ga", 0.3333, 1.0, 0.405], ["Ga", 0.1667, 0.1667, 0.405], ["Ga", 0.3333, 0.5, 0.405], ["Ga", 0.5, 0.8333, 0.405], ["Ga", 0.5, 0.3333, 0.405], ["Ga", 0.6667, 0.6667, 0.405], ["Ga", 0.8333, 1.0, 0.405], ["Ga", 0.6667, 0.1667, 0.405], ["Ga", 0.8333, 0.5, 0.405], ["Ga", 0.0, 0.8333, 0.405], ["Ga", 1.0, 0.3333, 0.405], ["N", 0.0, 0.5, 0.3922], ["N", 0.1667, 0.8333, 0.3922], ["N", 0.0, 0.0, 0.3922], ["N", 0.1667, 0.3333, 0.3922], ["N", 0.3333, 0.6667, 0.3922], ["N", 0.3333, 0.1667, 0.3922], ["N", 0.5, 0.5, 0.3922], ["N", 0.6667, 0.8333, 0.3922], ["N", 0.5, 0.0, 0.3922], ["N", 0.6667, 0.3333, 0.3922], ["N", 0.8333, 0.6667, 0.3922], ["N", 0.8333, 0.1667, 0.3922], ["Ga", 0.0, 0.5, 0.3531], ["Ga", 0.1667, 0.8333, 0.3531], ["Ga", 0.0, 0.0, 0.3531], ["Ga", 0.1667, 0.3333, 0.3531], ["Ga", 0.3333, 0.6667, 0.3531], ["Ga", 0.3333, 0.1667, 0.3531], ["Ga", 0.5, 0.5, 0.3531], ["Ga", 0.6667, 0.8333, 0.3531], ["Ga", 0.5, 0.0, 0.3531], ["Ga", 0.6667, 0.3333, 0.3531], ["Ga", 0.8333, 0.6667, 0.3531], ["Ga", 0.8333, 0.1667, 0.3531], ["N", 0.1667, 0.6667, 0.3403], ["N", 0.3333, 1.0, 0.3403], ["N", 0.1667, 0.1667, 0.3403], ["N", 0.3333, 0.5, 0.3403], ["N", 0.5, 0.8333, 0.3403], ["N", 0.5, 0.3333, 0.3403], ["N", 0.6667, 0.6667, 0.3403], ["N", 0.8333, 1.0, 0.3403], ["N", 0.6667, 0.1667, 0.3403], ["N", 0.8333, 0.5, 0.3403], ["N", 0.0, 0.8333, 0.3403], ["N", 1.0, 0.3333, 0.3403], ["H", 0.3333, 1.0, 0.3199], ["H", 0.1667, 0.1667, 0.3199], ["H", 0.3333, 0.5, 0.3199], ["H", 0.5, 0.8333, 0.3199], ["H", 0.6667, 0.6667, 0.3199], ["H", 0.6667, 0.1667, 0.3199], ["H", 0.8333, 0.5, 0.3199], ["H", 0.0, 0.8333, 0.3199], ["H", 1.0, 0.3333, 0.3199], ["Ga", 0.0001, 0.5004, 0.9981], ["Ga", 0.1649, 0.8324, 0.9996], ["Ga", 0.0026, 0.9966, 0.0008], ["Ga", 0.182, 0.3332, 0.002], ["Ga", 0.3281, 0.6684, 0.0019], ["Ga", 0.3343, 0.1818, 0.0045], ["Ga", 0.4795, 0.4825, 0.0008], ["Ga", 0.6597, 0.8283, 0.0002], ["Ga", 0.5017, 0.0028, 0.9972], ["Ga", 0.6613, 0.3344, 0.9972], ["Ga", 0.8316, 0.6634, 0.9967], ["Ga", 0.8368, 0.1683, 0.0002], ["N", 0.162, 0.6663, 0.0136], ["N", 0.3344, 0.0076, 0.011], ["N", 0.1603, 0.1606, 0.0155], ["N", 0.3323, 0.5065, 0.0153], ["N", 0.4988, 0.836, 0.013], ["N", 0.5043, 0.3362, 0.0153], ["N", 0.658, 0.6575, 0.0099], ["N", 0.8313, 0.9955, 0.012], ["N", 0.669, 0.1692, 0.0113], ["N", 0.8313, 0.4977, 0.0115], ["N", 0.9955, 0.8289, 0.0128], ["N", 0.0085, 0.3347, 0.0112], ["Ga", 0.1653, 0.666, 0.0519], ["Ga", 0.3338, 0.0001, 0.0511], ["Ga", 0.1651, 0.1655, 0.0536], ["Ga", 0.3337, 0.5015, 0.0532], ["Ga", 0.5001, 0.8342, 0.0517], ["Ga", 0.5022, 0.3345, 0.0532], ["Ga", 0.666, 0.6649, 0.0506], ["Ga", 0.833, 0.9994, 0.0515], ["Ga", 0.6663, 0.1674, 0.0507], ["Ga", 0.8329, 0.4998, 0.0505], ["Ga", 0.999, 0.8319, 0.0514], ["Ga", 0.0015, 0.3346, 0.0511], ["N", 0.0, 0.5, 0.0647], ["N", 0.1667, 0.8333, 0.0647], ["N", 0.0, 0.0, 0.0647], ["N", 0.1667, 0.3333, 0.0647], ["N", 0.3333, 0.6667, 0.0647], ["N", 0.3333, 0.1667, 0.0647], ["N", 0.5, 0.5, 0.0647], ["N", 0.6667, 0.8333, 0.0647], ["N", 0.5, 0.0, 0.0647], ["N", 0.6667, 0.3333, 0.0647], ["N", 0.8333, 0.6667, 0.0647], ["N", 0.8333, 0.1667, 0.0647], ["Ga", 0.0, 0.5, 0.1038], ["Ga", 0.1667, 0.8333, 0.1038], ["Ga", 0.0, 0.0, 0.1038], ["Ga", 0.1667, 0.3333, 0.1038], ["Ga", 0.3333, 0.6667, 0.1038], ["Ga", 0.3333, 0.1667, 0.1038], ["Ga", 0.5, 0.5, 0.1038], ["Ga", 0.6667, 0.8333, 0.1038], ["Ga", 0.5, 0.0, 0.1038], ["Ga", 0.6667, 0.3333, 0.1038], ["Ga", 0.8333, 0.6667, 0.1038], ["Ga", 0.8333, 0.1667, 0.1038], ["N", 0.1667, 0.6667, 0.1166], ["N", 0.3333, 1.0, 0.1166], ["N", 0.1667, 0.1667, 0.1166], ["N", 0.3333, 0.5, 0.1166], ["N", 0.5, 0.8333, 0.1166], ["N", 0.5, 0.3333, 0.1166], ["N", 0.6667, 0.6667, 0.1166], ["N", 0.8333, 1.0, 0.1166], ["N", 0.6667, 0.1667, 0.1166], ["N", 0.8333, 0.5, 0.1166], ["N", 0.0, 0.8333, 0.1166], ["N", 1.0, 0.3333, 0.1166], ["Ga", 0.1667, 0.6667, 0.1557], ["Ga", 0.3333, 1.0, 0.1557], ["Ga", 0.1667, 0.1667, 0.1557], ["Ga", 0.3333, 0.5, 0.1557], ["Ga", 0.5, 0.8333, 0.1557], ["Ga", 0.5, 0.3333, 0.1557], ["Ga", 0.6667, 0.6667, 0.1557], ["Ga", 0.8333, 1.0, 0.1557], ["Ga", 0.6667, 0.1667, 0.1557], ["Ga", 0.8333, 0.5, 0.1557], ["Ga", 0.0, 0.8333, 0.1557], ["Ga", 1.0, 0.3333, 0.1557], ["N", 0.0, 0.5, 0.1685], ["N", 0.1667, 0.8333, 0.1685], ["N", 0.0, 0.0, 0.1685], ["N", 0.1667, 0.3333, 0.1685], ["N", 0.3333, 0.6667, 0.1685], ["N", 0.3333, 0.1667, 0.1685], ["N", 0.5, 0.5, 0.1685], ["N", 0.6667, 0.8333, 0.1685], ["N", 0.5, 0.0, 0.1685], ["N", 0.6667, 0.3333, 0.1685], ["N", 0.8333, 0.6667, 0.1685], ["N", 0.8333, 0.1667, 0.1685], ["Ga", 0.0, 0.5, 0.2076], ["Ga", 0.1667, 0.8333, 0.2076], ["Ga", 0.0, 0.0, 0.2076], ["Ga", 0.1667, 0.3333, 0.2076], ["Ga", 0.3333, 0.6667, 0.2076], ["Ga", 0.3333, 0.1667, 0.2076], ["Ga", 0.5, 0.5, 0.2076], ["Ga", 0.6667, 0.8333, 0.2076], ["Ga", 0.5, 0.0, 0.2076], ["Ga", 0.6667, 0.3333, 0.2076], ["Ga", 0.8333, 0.6667, 0.2076], ["Ga", 0.8333, 0.1667, 0.2076], ["N", 0.1667, 0.6667, 0.2204], ["N", 0.3333, 1.0, 0.2204], ["N", 0.1667, 0.1667, 0.2204], ["N", 0.3333, 0.5, 0.2204], ["N", 0.5, 0.8333, 0.2204], ["N", 0.5, 0.3333, 0.2204], ["N", 0.6667, 0.6667, 0.2204], ["N", 0.8333, 1.0, 0.2204], ["N", 0.6667, 0.1667, 0.2204], ["N", 0.8333, 0.5, 0.2204], ["N", 0.0, 0.8333, 0.2204], ["N", 1.0, 0.3333, 0.2204], ["H", 0.3333, 1.0, 0.2408], ["H", 0.1667, 0.1667, 0.2408], ["H", 0.3333, 0.5, 0.2408], ["H", 0.5, 0.8333, 0.2408], ["H", 0.6667, 0.6667, 0.2408], ["H", 0.6667, 0.1667, 0.2408], ["H", 0.8333, 0.5, 0.2408], ["H", 0.0, 0.8333, 0.2408], ["H", 1.0, 0.3333, 0.2408], ["O", 0.1776, 0.3329, 0.5981], ["O", 0.2773, 0.405, 0.7673], ["O", 0.9752, 0.3629, 0.8957], ["Hf", 0.3352, 0.3284, 0.62], ["O", 0.582, 0.1169, 0.7245], ["O", 0.3355, 0.2727, 0.9054], ["Ba", 0.0196, 0.3204, 0.7569], ["O", 0.1261, 0.1461, 0.8586], ["O", 0.7278, 0.4981, 0.814], ["Ba", 0.9196, 0.193, 0.8591], ["Hf", 0.6862, 0.5868, 0.8482], ["Hf", 0.6836, 0.8376, 0.8121], ["O", 0.8252, 0.8108, 0.8339], ["O", 0.1604, 0.8222, 0.9638], ["Ba", 0.6791, 0.0222, 0.6903], ["O", 0.959, 0.4884, 0.7827], ["O", 0.5833, 0.9155, 0.8307], ["O", 0.8549, 0.1631, 0.9632], ["O", 0.8891, 0.6163, 0.8575], ["Ba", 0.0739, 0.0392, 0.6853], ["O", 0.223, 0.9267, 0.6872], ["O", 0.3504, 0.4792, 0.6478], ["O", 0.4524, 0.6342, 0.9212], ["O", 0.196, 0.721, 0.8632], ["O", 0.6225, 0.8003, 0.7733], ["Hf", 0.0092, 0.67, 0.9409], ["Ba", 0.88, 0.9017, 0.7517], ["O", 0.9933, 0.4995, 0.9614], ["Ba", 0.4686, 0.7029, 0.8717], ["O", 0.0239, 0.773, 0.7413], ["O", 0.5507, 0.8525, 0.6478], ["O", 0.1374, 0.1195, 0.7393], ["O", 0.023, 0.522, 0.5983], ["O", 0.8468, 0.4926, 0.6455], ["Hf", 0.0033, 0.6703, 0.6227], ["O", 0.3253, 0.0306, 0.8794], ["Ba", 0.3867, 0.6503, 0.7468], ["Hf", 0.851, 0.9981, 0.9482], ["Ba", 0.3507, 0.6758, 0.6202], ["Ba", 0.0679, 0.9997, 0.8141], ["O", 0.0987, 0.8481, 0.9141], ["O", 0.8683, 0.5404, 0.9108], ["O", 0.6653, 0.3307, 0.5959], ["O", 0.4374, 0.8714, 0.9088], ["O", 0.5087, 0.3952, 0.8574], ["O", 0.4979, 0.9782, 0.9613], ["Hf", 0.6804, 0.0037, 0.6227], ["Hf", 0.0945, 0.6833, 0.7651], ["O", 0.4638, 0.2932, 0.7553], ["O", 0.9749, 0.8061, 0.6468], ["Ba", 0.0054, 0.3333, 0.6334], ["O", 0.6623, 0.1626, 0.6457], ["O", 0.5005, 0.3412, 0.6455], ["O", 0.064, 0.7463, 0.8045], ["Ba", 0.2875, 0.0912, 0.9407], ["Hf", 0.4723, 0.7962, 0.943], ["Ba", 0.4559, 0.3779, 0.8031], ["Hf", 0.3278, 0.2058, 0.867], ["O", 0.1528, 0.8343, 0.5991], ["O", 0.5056, 0.973, 0.5994], ["O", 0.9726, 0.4389, 0.8435], ["Hf", 0.9994, 0.5415, 0.8811], ["O", 0.8488, 0.0438, 0.6471], ["Hf", 0.3076, 0.3005, 0.7378], ["O", 0.8469, 0.6733, 0.9601], ["Ba", 0.055, 0.6779, 0.6916], ["O", 0.8319, 0.0759, 0.7314], ["O", 0.326, 0.6542, 0.9657], ["O", 0.6105, 0.5519, 0.6885], ["O", 0.6119, 0.3272, 0.9624], ["O", 0.8404, 0.158, 0.5978], ["Ba", 0.1928, 0.4369, 0.9314], ["O", 0.3865, 0.2533, 0.702], ["O", 0.853, 0.0234, 0.9109], ["O", 0.3316, 0.136, 0.8268], ["Ba", 0.9318, 0.8722, 0.8829], ["O", 0.1933, 0.1839, 0.6457], ["Hf", 0.6689, 0.3342, 0.6335], ["Ba", 0.7661, 0.281, 0.9315], ["O", 0.8494, 0.6783, 0.5983], ["O", 0.1228, 0.5724, 0.7362], ["Ba", 0.3392, 0.9052, 0.8234], ["Ba", 0.3293, 0.991, 0.6403], ["Hf", 0.2555, 0.8397, 0.8952], ["O", 0.026, 0.0232, 0.9638], ["O", 0.6939, 0.8551, 0.5988], ["Ba", 0.32, 0.0074, 0.7326], ["O", 0.3018, 0.8162, 0.7696], ["O", 0.8581, 0.024, 0.7971], ["O", 0.3172, 0.4471, 0.7109], ["O", 0.6793, 0.6729, 0.8826], ["Ba", 0.002, 0.9954, 0.6136], ["Ba", 0.5967, 0.5073, 0.9235], ["Ba", 0.6847, 0.6782, 0.6382], ["O", 0.4828, 0.5041, 0.5984], ["Ba", 0.6469, 0.3641, 0.721], ["O", 0.5567, 0.6348, 0.8268], ["Ba", 0.6569, 0.0522, 0.7674], ["Hf", 0.9251, 0.5539, 0.819], ["O", 0.1573, 0.6781, 0.6455], ["Hf", 0.4201, 0.42, 0.6804], ["O", 0.6631, 0.8399, 0.9616], ["O", 0.3239, 0.3354, 0.9765], ["O", 0.1459, 0.6382, 0.9131], ["O", 0.319, 0.1653, 0.598]]}, "definitions": "The barrier for holes is the channel's valence edge less the insulator's, and that for electrons is the insulator's conduction edge less the channel's. By our own rule, the glass's valence edge passes over one filled level for every 20 anions, which in oxides usually puts it 0.2 to 0.7 eV under the highest, and with nitrogen can put it further. Its conduction edge passes over up to as many empty levels that are spread over fewer than ten atoms.", "run_times": ["r²SCAN and HSE06 on the channel's crystal (4 atoms): 11 s on 16 vCPUs (Intel Xeon).", "melt, quench and vibrations of the glass with PET-MAD, 6 runs (96 atoms): 1,616 to 1,726 s each on 4 vCPUs (AMD EPYC).", "r²SCAN relaxation of the glass in the DFT code, 6 runs (96 atoms): 256 to 1,363 s each on 16 vCPUs (AMD EPYC, Intel Xeon).", "levels of the glass in the DFT code, once with HSE06 and twice with dielectric-dependent PBE0, 6 runs (96 atoms): 517 to 951 s each on 16 vCPUs (AMD EPYC).", "melt and quench of the insulator on the channel with PET-MAD, 10 runs (273 atoms): 573 to 1,420 s each on 16 vCPUs (AMD EPYC, Intel Xeon).", "r²SCAN relaxation of the stack in the DFT code, 10 runs (363 atoms): 571 to 1,676 s each on 16 vCPUs (AMD EPYC, Intel Xeon)."]}